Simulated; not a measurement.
{"formula": "CaGe2O5", "space_group": "C2/c", "property": "band gap", "method": {"name": "HSE06, without phonons or spin–orbit coupling, but for the values that name the coupling", "program": "dft"}, "notes": ["HSE06's band edges were sought on its k-mesh, at points where the ground state's bands lie at or near their edges, and where its own levels pointed to a narrower gap. So a place that symmetry doesn't fix is usually taken from those bands, and is only rough.", "Coordinates of k are in the reciprocal axes of the conventional cell.", "The remaining notes are on the crystal's structure and ground state.", "A measured crystal that otherwise matches it is reported with a distortion to a lower symmetry, which the calculated one lacks."], "structure": {"cell": {"a": 6.559, "b": 8.786, "c": 6.887, "beta": 113.22}, "sites": [["Ca", "4e", 0, 0.3291, 0.25], ["Ge", "4a", 0, 0, 0], ["Ge", "4e", 0, 0.685, 0.25], ["O", "4e", 0, 0.0689, 0.25], ["O", "8f", 0.1055, 0.2019, 0.6017], ["O", "8f", 0.1934, 0.44, 0.9266]], "relaxed_in": "r²SCAN", "starting_structure": "a calculated one from the Materials Project"}, "values": {"band_gap_eV": 4.63, "gap_type": "indirect, but nearly direct", "valence_top_at": "near k = (0.33, 0.04, −0.2)", "conduction_bottom_at": "Γ", "least_direct_gap_eV": 4.65, "least_direct_gap_at": "Γ", "band_gap_with_spin_orbit_eV": 4.63}, "ground_state": {"method": "r²SCAN", "program": "dft", "energy_above_hull_meV_per_atom": 0, "band_gap_eV": 3.47, "magnetic_order": "none"}, "notes_on_the_results": {"notes": ["Spin–orbit coupling doesn't change the gap in r²SCAN on this structure, and so is taken not to change HSE06's."], "on_the_method": {"known_error": "In our tests on crystals other than halides to which it gave 4 to 6 eV, HSE06 missed 14 measured band gaps by 0.4 eV on average, nearly always too narrow, and 28 edges of absorption by as much, either way."}}, "run_times": {"this_property": ["HSE06 single point with band energies (16 atoms, 30 k-points, bands at 1 k-point): 42 s on 16 vCPUs (Intel Xeon).", "r²SCAN+SOC single point with band energies (16 atoms, 48 k-points, with a search for the band edges): 3.6 min on 16 vCPUs (Intel Xeon).", "Together these used 69 vCPU-minutes.", "Of these, the runs added for a study of the band edges with spin–orbit coupling used 58 vCPU-minutes."]}}